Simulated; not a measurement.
{"formula": "Sc8As3PSe3", "space_group": "R-3m", "property": "plasma frequency and Fermi velocity", "method": {"name": "r²SCAN", "program": "The DFT code and BoltzTraP2 26.3.1", "known_error": "In our tests on 28 metals, its plasma frequencies missed the measured ones by 13% in the median and were mostly too high, most of all in the magnets Fe and FeSn, at 1.7 and 2.6 times the measured."}, "notes": ["BoltzTraP2 interpolated the bands from 1313 irreducible k-points. The sums over the Fermi surface are at 300 K, without spin–orbit coupling. The plasma frequency is Drude's, unscreened. All electrons are taken to have one mean free path λ, which isn't calculated. Correlations that make electrons heavier are left out."], "structure": {"cell": {"a": 7.662, "c": 18.808}, "sites": [["Sc", "6c", 0, 0, 0.2448], ["Sc", "18h", 0.1582, 0.8418, 0.0821], ["As", "9d", 0.5, 0, 0.5], ["P", "3a", 0, 0, 0], ["Se", "9e", 0.5, 0, 0]], "relaxed_in": "r²SCAN", "starting_structure": "a calculated one from the Alexandria database"}, "values": {"plasma_frequency_eV": 2.68, "rms_fermi_velocity_1e5_m_per_s": 3.26, "resistivity_times_mean_free_path_1e-16_ohm_m2": 25.4, "lowest_plasma_frequency_eV": 2.64, "highest_plasma_frequency_eV": 2.76, "resistivity_times_mean_free_path_along_best_axis_1e-16_ohm_m2": 24.5, "resistivity_times_mean_free_path_along_worst_axis_1e-16_ohm_m2": 25.8}, "ground_state": {"method": "r²SCAN", "program": "dft", "energy_above_hull_meV_per_atom": 49, "magnetic_order": "none"}, "notes_on_the_results": {"notes": ["The plasma frequency is 2.64 eV in the ab plane and 2.76 along c, with a root mean square of 2.68. On their own k-mesh, these sums have 0.55 states per eV and atom at the Fermi level.", "The resistivity times λ is 25.8 × 10⁻¹⁶ Ω m² in the ab plane and 24.5 along c, with a harmonic mean of 25.4."]}, "run_times": {"this_property": ["r²SCAN single point with band energies, 9 runs (15 atoms, 5×5×5 k-mesh): from 8 s (bands at 32 k-points) to 49 s (bands at 489 k-points) on 16 vCPUs, summing to 3.8 min.", "BoltzTraP2, band interpolation and Boltzmann transport, 5 runs (15 atoms, 6 bands): from 2 s (189 irreducible k-points) to 12 s (1,313 irreducible k-points) on 4 vCPUs (AMD EPYC), summing to 25 s.", "Together these used 62 vCPU-minutes."]}}